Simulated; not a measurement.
{"formula": "C10H10Cl2N2Si", "space_group": "P-1", "property": "refractive index and optical absorption", "method": {"name": "r²SCAN+rVV10 by independent particles, moved to HSE06's gap, without excitons, local fields, phonons or spin–orbit coupling", "program": "dft", "known_error": "In our tests on three crystals of molecules or rare-gas atoms the refractive index was 6 to 9% too high, partly because their relaxed cells are denser than the measured ones."}, "notes": ["Local fields, which are strong in a molecule or a molecular ion, would lower the index most along its bonds, and can halve the birefringence.", "The onsets rest on HSE06's gap, which is too narrow in such crystals, and leave out excitons, which lower a real edge and so take back much of that error, or reverse it. In our two tests, that gap lay 0.3 and 0.4 eV above the measured edge of absorption.", "Coordinates of k are in the reciprocal axes of the conventional cell.", "The remaining notes are on the crystal's structure and ground state.", "In a crystal of molecules, the gap in r²SCAN+rVV10 was typically 35 to 45% narrower than by G₀W₀ in our tests."], "structure": {"cell": {"a": 7.209, "b": 7.451, "c": 11.407, "alpha": 77.79, "beta": 78.04, "gamma": 64.4}, "sites": [["N", "2i", 0.1365, 0.2532, 0.3419], ["N", "2i", 0.3073, 0.2916, 0.1293], ["H", "2i", 0.051, 0.2333, 0.9038], ["H", "2i", 0.1467, 0.7563, 0.8889], ["H", "2i", 0.1521, 0.0592, 0.5009], ["H", "2i", 0.1888, 0.7116, 0.4004], ["H", "2i", 0.228, 0.2826, 0.7233], ["H", "2i", 0.3813, 0.3747, 0.5156], ["H", "2i", 0.4131, 0.9128, 0.37], ["H", "2i", 0.4455, 0.4371, 0.8396], ["H", "2i", 0.4302, 0.0481, 0.8284], ["H", "2i", 0.4553, 0.8558, 0.9975], ["Si", "2i", 0.3891, 0.064, 0.2587], ["C", "2i", 0.0367, 0.4339, 0.279], ["C", "2i", 0.0588, 0.2044, 0.4547], ["C", "2i", 0.0804, 0.6313, 0.0723], ["C", "2i", 0.1294, 0.6659, 0.4916], ["C", "2i", 0.1412, 0.4595, 0.1566], ["C", "2i", 0.15, 0.4277, 0.6719], ["C", "2i", 0.1906, 0.6248, 0.9568], ["C", "2i", 0.2353, 0.4801, 0.5561], ["C", "2i", 0.3564, 0.4476, 0.9288], ["C", "2i", 0.4124, 0.2837, 0.0182], ["Cl", "2i", 0.1819, 0.9507, 0.1955], ["Cl", "2i", 0.4255, 0.8009, 0.6812]], "relaxed_in": "r²SCAN+rVV10", "starting_structure": "a measured one from the Crystallography Open Database"}, "values": {"refractive_index_at_long_wavelengths": 1.85, "electronic_permittivity": 3.41, "refractive_index_at_589_nm": 1.91, "refractive_index_at_589_nm_by_polarisation": {"at 31° from a": 1.67, "at 48° from b": 1.92, "at 34° from c": 2.12}, "birefringence_at_long_wavelengths": 0.367, "birefringence_at_589_nm": 0.445, "abbe_number": 16, "onset_of_direct_absorption_at_1_per_μm_eV": 3.69, "onset_above_band_gap_eV": 0.12, "onset_of_direct_absorption_at_10_per_μm_eV": 3.97, "direct_absorption_at_589_nm_per_μm": 0, "efficiency_of_an_ideal_solar_cell_0.5_μm_thick_by_direct_absorption_percent": 0.6}, "ground_state": {"method": "r²SCAN+rVV10", "program": "dft", "energy_above_hull_meV_per_atom": 249, "magnetic_order": "none"}, "notes_on_the_results": {"notes": ["Every transition is moved up by 0.90 eV, which makes the least direct gap 3.61 eV, as in HSE06. The band gap in HSE06 is 3.57 eV, and without phonons nothing is absorbed between the two.", "The transition across r²SCAN+rVV10's least direct gap, at the zone-boundary point k = (0, 0.5, 0), is forbidden or nearly so: its Kane energy 2|p|²/m is under 0.01 eV. The first transition at that point whose mean Kane energy is 1 eV or more lies 0.47 eV higher.", "Some polarisation reaches 1 per μm at 3.65 eV, and at 3.98 eV all of them do, a spread of 0.33 eV. The first polarisation lies at 25° from c and the last at 24° from a, 83° apart.", "Up to 11 eV, the mean ε₂, smoothed by 0.1 eV, has 5 peaks, of which the lowest in energy and the most prominent are 3.3 at 4.2 eV, 2.9 at 5.7 eV, 2.6 at 6.9 eV and 2.0 at 8.5 eV."]}, "run_times": {"this_property": ["HSE06 single point with band energies (50 atoms, 18 k-points, bands at 7 k-points): 21 s on 32 vCPUs (Intel Xeon).", "r²SCAN+rVV10 single point with independent-particle optics (50 atoms, 32 k-points, 204 bands, k·p interpolation between the k-points): 79 s on 16 vCPUs (Intel Xeon).", "r²SCAN+rVV10 single point with independent-particle optics (50 atoms, 32 k-points, 1 k-point for the optics, 72 empty bands): 41 s on 16 vCPUs (Intel Xeon).", "Together these used 43 vCPU-minutes."]}}